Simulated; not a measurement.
{"series": "Loss of OH2 from B(OH2)Z3 as a neutral molecule, in the gas", "what_changes": "the ligand Z, which stays", "about": "These values are gathered from the members' own records, and the series may have further members that aren't given here. A pair of members is compared in the methods that have both. The methods disagree on it if two put it in opposite orders, each by more than any stated margin, and it's otherwise too close to tell if one is within that margin. Signs are counted likewise. A percentage is null where the mean size is within the margin. Agreement between methods doesn't show that they're right.", "quantities": [{"quantity": "the reaction's enthalpy at 298 K, in kJ/mol", "methods_and_checks": ["Single points, in Gaussian bases, on PBE0-D3(BJ) structures, with shared vibrational and spin–orbit terms. CCSD(T) is in a triple-zeta basis, with MP2's correction to quadruple zeta. A member may never have been made. The check that follows covers only the members that are marked as within it. On 25 measured binding enthalpies of neutral ligands (mostly CO on transition metals, and amines and ethers on group 13), ωB97M-V is off by a mean of 13 kJ/mol (12%), and misses the marks that were set beforehand."], "members": [{"member": "BH3(OH2) (Z = H)", "note": "It's within the check.", "ωB97M-V": 51.5, "PBE0-D3(BJ)": 59.0, "r²SCAN-D4": 58.6, "ωB97M(2)": 50.3, "CCSD(T)": 46.4}, {"member": "BMe3(OH2) (Z = Me)", "note": "It's within the check.", "ωB97M-V": 7.9, "PBE0-D3(BJ)": 7.7, "r²SCAN-D4": 9.1, "ωB97M(2)": 8.3, "CCSD(T)": 8.8}, {"member": "BF3(OH2) (Z = F)", "note": "It's within the check.", "ωB97M-V": 33.8, "PBE0-D3(BJ)": 33.0, "r²SCAN-D4": 36.8, "ωB97M(2)": 30.5, "CCSD(T)": 29.4}, {"member": "BCl3(OH2) (Z = Cl)", "note": "It's within the check.", "ωB97M-V": 26.2, "PBE0-D3(BJ)": 25.6, "r²SCAN-D4": 23.3, "ωB97M(2)": 22.9, "CCSD(T)": 20.9}, {"member": "BBr3(OH2) (Z = Br)", "note": "It's within the check.", "ωB97M-V": 32.6, "PBE0-D3(BJ)": 31.5, "r²SCAN-D4": 27.5, "ωB97M(2)": 29.7, "CCSD(T)": 27.0}], "agreement": {"margin": 4.0, "all methods": {"on_each_member's_sign": {"agree": 5, "disagree": 0}, "on_each_pair's_order": {"agree": 9, "disagree": 0, "too_close_to_tell": 1}}, "PBE0-D3(BJ) against ωB97M-V": {"on_each_member's_sign": {"agree": 5, "disagree": 0}, "on_each_pair's_order": {"agree": 9, "disagree": 0, "too_close_to_tell": 1}, "mean_difference": 0.96, "mean_absolute_difference_as_percent_of_the_mean_size": 6.7, "mean_absolute_difference_in_changes_between_members_as_percent_of_their_mean_size": 18.8}, "r²SCAN-D4 against ωB97M-V": {"on_each_member's_sign": {"agree": 5, "disagree": 0}, "on_each_pair's_order": {"agree": 9, "disagree": 0, "too_close_to_tell": 1}, "mean_difference": 0.66, "mean_absolute_difference_as_percent_of_the_mean_size": 12.7, "mean_absolute_difference_in_changes_between_members_as_percent_of_their_mean_size": 32.0}, "ωB97M(2) against ωB97M-V": {"on_each_member's_sign": {"agree": 5, "disagree": 0}, "on_each_pair's_order": {"agree": 9, "disagree": 0, "too_close_to_tell": 1}, "mean_difference": -2.06, "mean_absolute_difference_as_percent_of_the_mean_size": 7.3, "mean_absolute_difference_in_changes_between_members_as_percent_of_their_mean_size": 10.0}, "CCSD(T) against ωB97M-V": {"on_each_member's_sign": {"agree": 5, "disagree": 0}, "on_each_pair's_order": {"agree": 9, "disagree": 0, "too_close_to_tell": 1}, "mean_difference": -3.9, "mean_absolute_difference_as_percent_of_the_mean_size": 14.0, "mean_absolute_difference_in_changes_between_members_as_percent_of_their_mean_size": 14.7}}}, {"quantity": "the length of the bond that breaks, in Å", "methods_and_checks": ["Relaxed in PBE0-D3(BJ), in the DFT code. On 33 measured gas-phase bond lengths, PBE0-D3(BJ) is off by a mean of 0.009 Å (0.5%), and passes the marks that were set beforehand."], "members": [{"member": "BH3(OH2) (Z = H)", "PBE0-D3(BJ)": 1.691}, {"member": "BMe3(OH2) (Z = Me)", "PBE0-D3(BJ)": 1.843}, {"member": "BF3(OH2) (Z = F)", "PBE0-D3(BJ)": 1.777}, {"member": "BCl3(OH2) (Z = Cl)", "PBE0-D3(BJ)": 1.656}, {"member": "BBr3(OH2) (Z = Br)", "PBE0-D3(BJ)": 1.629}]}]}